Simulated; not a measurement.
{"formula": "MnGaF5", "space_group": "Immm", "property": "band gap", "method": {"name": "HSE06, without phonons or spin–orbit coupling", "program": "dft"}, "notes": ["Whether the gap is direct is judged in the zone of the magnetic cell, which is twice as large as the crystal's primitive cell and folds its bands.", "Excitations within a partly filled d shell can absorb light far below this gap.", "The remaining notes are on the crystal's structure and ground state.", "r²SCAN+U can choose the wrong magnetic order, or give one to a crystal that really has none."], "caution": "The crystal's structure or ground state is in some doubt; see the notes after the results.", "structure": {"cell": {"a": 3.737, "b": 6.342, "c": 7.746}, "sites": [["Mn", "2a", 0, 0, 0], ["Ga", "2c", 0.5, 0.5, 0], ["F", "2d", 0.5, 0, 0.5], ["F", "4h", 0, 0.2992, 0.5], ["F", "4i", 0, 0, 0.2593]], "relaxed_in": "r²SCAN+U (U = 1.7 eV on Mn)", "starting_structure": "a guess, made by putting other elements into a known structure and scaling its cell"}, "values": {"band_gap_eV": 4.9, "gap_type": "direct", "least_direct_gap_eV": 4.9, "sizes_of_the_largest_moments_within_atomic_spheres_μB": {"Mn": 4.17}}, "ground_state": {"method": "r²SCAN+U", "program": "dft", "energy_above_hull_meV_per_atom": 22, "band_gap_eV": 3.74, "magnetic_order": "antiferromagnetic"}, "notes_on_the_results": {"notes": ["The remaining notes are on the crystal's structure and ground state.", "Another structure of this formula, one from Alexandria in space group C2/c, lies 12 meV per atom below the crystal."], "on_the_method": {"known_error": "We have no test on such salts of divalent manganese, and in our tests on ten ionic halides without moments, to which it gave 4 to 6 eV, HSE06 was 1.1 to 2.6 eV narrower than the measured band gap."}}, "run_times": {"this_property": ["HSE06 single point with band energies (14 atoms, 45 k-points, bands at 5 k-points, spin-polarised): 28 s on 16 vCPUs (AMD EPYC)."]}}